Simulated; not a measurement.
{"property": "hyperfine couplings of a paramagnetic defect, as ESR and ENDOR would see them", "host": "α-Al₂O₃", "formula": "Al2O3", "defect": "C on a site of O next to Si on a site of Al", "symbol": "C_O–Si_Al", "charge": 2, "spin_S": "1/2", "method": "Every coupling is calculated by DFT, and not measured, in the plane-wave PAW program VASP 6.6.1 (a patched build), with the tensors as in Szász, Hornos, Marsman and Gali (Phys. Rev. B 88, 075202). Each is under its method's name: the screened hybrid HSE06; DD-PBE0, an unscreened hybrid with a share of 1/ε∞ = 0.322 of exact exchange (with ε∞ from r²SCAN in our DFT code); the meta-GGA r²SCAN; or the GGA PBEsol. With less exact exchange a trapped carrier tends to spread further. The cell has 190 sites, on r²SCAN's lattice from our DFT code, with the Γ point alone, a cutoff of 400 eV and the PAW files Al_GW, C, O and Si_GW. The starting structure and the spin came from an earlier search over sites, shapes and spins, in r²SCAN and HSE06 in our DFT code. HSE06 relaxed it at that spin, aiming at forces under 0.05 eV/Å. Each method was then made self-consistent at that one structure and spin, from HSE06's orbitals. The contact term includes VASP's perturbative term for the core's polarisation at C and O, which VASP finds with a GGA's potential in every method. It leaves out the frozen core's polarisation at Al and Si. The calculation is scalar-relativistic, with no spin–orbit coupling, and so has no g shift and no orbital term. It has no vibrations either. Nuclear spins, moments and abundances are from EasySpin's table, after Stone (IAEA INDC(NDS)-0658 and 0650).", "lab_check": "For nuclei other than transition-metal guests' own, the method passed its check against 73 measured couplings of 45 centres: HSE06's median error in a coupling's size was 7%, with 65 within 30%. DD-PBE0's was 7%, r²SCAN's 10% and PBEsol's 19%. HSE06's median error in 16 measured quadrupole couplings' sizes was 8%, and 58 of 71 centres had the point group of their source's model. Signs weren't checked, and many of the measured values were read from abstracts or from others' tables. Another 8 measured centres have no finished calculation.", "known_error": "In tests in HSE06 on a few centres, the largest coupling of the atom with the most spin changed by up to 7% in a cell twice as large (5 centres, in SiC, AlN, Si₃N₄ and HfO₂), by up to 3% with a higher cutoff and finer grids (9 centres), and by under 1% when relaxed further (10). In the first two of those tests, weaker couplings changed by up to 11% and 6%. All of those were at the Γ point. For five more centres in smaller cells of InGaZnO₄, In₂O₃ and ZnO, three of them at a mean-value point, the higher cutoff and finer grids changed none by over 4%. In narrower gaps the spin reaches further, and the errors are larger: for Se⁺ in Si, in PBEsol, 512 sites on a mesh changed the nearest Si's coupling by about 20%, and a weaker one by over a factor of two. Each PAW file was tested on a few small radicals or free ions, against all-electron X2C in PySCF in the same functional, with the coupling's operator by our own code. Each isotope below has VASP's error in a for the worst test with s-like spin, and for the worst with pure p or d spin, whose a comes from polarisation alone, where there was such a test. Those errors are percentages of the all-electron HSE06 value, and a positive one lies on the side away from zero. With p or d spin, much of r²SCAN's and PBEsol's difference from HSE06 in a is this error in the core's treatment, so b and the atoms' spins compare the functionals more fairly. The field gradients weren't tested in that way. Quadrupole couplings of B, Zn, Ga, Ge and In may be somewhat off. Searching 61 defects again, with three times the random moves, found a lower state at 7 of their 183 stable charges (4%).", "definitions": "Couplings are for H = S·A·I, with the state's whole spin S, and include the sign of the isotope's magnetic moment. The isotropic part a is the contact term. The axial part b is half of the dipolar principal value of largest size, so an axial tensor has a + 2b along its axis and a − b across it. At g = 2, 28.0 MHz splits a line by 1 mT. Vzz is the electric field gradient's principal value of largest size, and η is |Vxx − Vyy|/|Vzz|. In the methods other than HSE06, b and Vzz are from the principal values whose axes lie nearest to HSE06's. An atom's spin is the net spin, in electrons, of all the space that is nearer to it than to any other atom, so a vacancy's is shared among its neighbours. The parts by angular momentum are those within its PAW sphere, which misses much of a diffuse orbital and can take in some of a neighbour's. Places are in Å from the defect's middle. They and the axes are in the Cartesian frame of the primitive cell below. A small v is a vacancy.", "notes": ["The quadrupole coupling of Al may be somewhat too small, through its PAW file."], "structure_in_HSE06": {"in_words": "One C lies 0.55 Å from a 4-fold site of O, with 1 O at 1.53 Å, 1 Si at 1.87 Å and 2 Al at 2.07 to 2.09 Å. One Si lies on a 6-fold site of Al, with 5 O at 1.78 to 1.92 Å and 1 C at 1.87 Å. Those two atoms are 1.87 Å apart. Of the host's other atoms, these have drawn apart: Al–O from 1.97 to 2.86 Å.", "atoms_as_element_x_y_z_spin": ["C 0.27 0.64 0.63 0.69", "Si -0.27 -0.64 -0.63 0.00", "O -0.66 0.70 1.85 0.03", "O 0.64 -1.93 0.20 0.03", "O -1.86 -0.70 0.17 0.00", "O -0.92 -1.77 -1.86 0.00", "O 1.19 -0.52 -1.80 0.00", "O -0.92 0.69 -1.85 0.02", "Al -0.04 2.44 1.61 0.01", "Al 2.26 0.85 1.20 0.03", "Al -0.27 2.28 -1.10 0.04", "O 1.55 -0.46 2.49 0.05", "O -1.63 2.26 0.22 0.05"]}, "spin_on_all_atoms_by_element": {"HSE06": {"Al": 0.09, "C": 0.69, "O": 0.22, "Si": 0.0}, "DD-PBE0": {"Al": 0.09, "C": 0.7, "O": 0.21, "Si": 0.0}, "r²SCAN": {"Al": 0.09, "C": 0.69, "O": 0.23, "Si": 0.0}, "PBEsol": {"Al": 0.1, "C": 0.64, "O": 0.26, "Si": 0.0}}, "isotopes": {"¹³C": {"I": "1/2", "γ/2π_MHz/T": 10.708, "natural_abundance_percent": 1.07, "tests_on_radicals": {"with s-like spin": {"all_electron_a_in_HSE06_MHz": 288, "VASP's_error_percent": {"HSE06": 1, "r²SCAN": 9, "PBEsol": 5}}, "with pure p spin": {"all_electron_a_in_HSE06_MHz": 83.2, "VASP's_error_percent": {"HSE06": 5, "r²SCAN": 40, "PBEsol": 19}}, "VASP's_error_in_b_in_HSE06_percent": 3}}, "²⁹Si": {"I": "1/2", "γ/2π_MHz/T": -8.465, "natural_abundance_percent": 4.6832, "tests_on_radicals": {"with s-like spin": {"all_electron_a_in_HSE06_MHz": -416, "VASP's_error_percent": {"HSE06": 1, "r²SCAN": -5, "PBEsol": 2}}, "with pure p spin": {"all_electron_a_in_HSE06_MHz": -145, "VASP's_error_percent": {"HSE06": 3, "r²SCAN": -15, "PBEsol": 8}}, "VASP's_error_in_b_in_HSE06_percent": -1}}, "²⁷Al": {"I": "5/2", "γ/2π_MHz/T": 11.103, "Q_barn": 0.1466, "natural_abundance_percent": 100.0, "tests_on_radicals": {"with s-like spin": {"all_electron_a_in_HSE06_MHz": 640, "VASP's_error_percent": {"HSE06": -1, "r²SCAN": -5, "PBEsol": 0}}, "with pure p spin": {"all_electron_a_in_HSE06_MHz": -118, "VASP's_error_percent": {"HSE06": 4, "r²SCAN": 11, "PBEsol": -4}}, "VASP's_error_in_b_in_HSE06_percent": 0}}, "¹⁷O": {"I": "5/2", "γ/2π_MHz/T": -5.774, "Q_barn": -0.0256, "natural_abundance_percent": 0.038, "tests_on_radicals": {"with s-like spin": {"all_electron_a_in_HSE06_MHz": -275, "VASP's_error_percent": {"HSE06": 3, "r²SCAN": 15, "PBEsol": 6}}, "with pure p spin": {"all_electron_a_in_HSE06_MHz": -58.8, "VASP's_error_percent": {"HSE06": 5, "r²SCAN": 69, "PBEsol": 19}}, "VASP's_error_in_b_in_HSE06_percent": 2}}}, "about_the_shells": "No symmetry was imposed on the runs. The approximate point group has those of the crystal's operations that keep the nearby atoms within 0.07 Å (0.2 Å in a flexible network, if its bonds match), and the main spins and their couplings within 15%, in HSE06 or on a mesh if one was run. Spins and tensors are averaged over it, since the supercell and its k-point often have less symmetry than the defect. Where they split like nuclei by more than that, the group found is too low. A shell is the nuclei of one element that lie about as far from the defect's middle and whose principal values match within about 5% of the largest, by symmetry or by chance. Its values are their mean, and its place, neighbours and axis are those of one of them. Only the defect's own atoms, those with the most spin and the most strongly coupled are given, and none that lies nearly as close to the defect's image in the next cell. The values are for one frozen structure, whose spin can be gathered on fewer atoms than ESR finds. A real centre that hops or tunnels between like distortions shows their average, and one on another of the host's sites may differ.", "approximate_point_group": "C1", "shells": [{"nucleus": "¹³C", "count": 1, "role": "the defect's own and the one with the most spin in HSE06", "place_Å": "0.27 0.64 0.63", "neighbours": "1 O at 1.53 Å, 1 Si at 1.87 Å and 2 Al at 2.07 to 2.09 Å", "spin_on_each_atom": {"HSE06": 0.69, "DD-PBE0": 0.7, "r²SCAN": 0.685, "PBEsol": 0.639}, "spin_in_its_sphere_in_HSE06": {"s": 0.023, "p": 0.382}, "isotropic_a_MHz": {"HSE06": 72.3, "DD-PBE0": 76.8, "r²SCAN": 134, "PBEsol": 58.7}, "core's_part_of_a_in_HSE06_MHz": -80.8, "axial_b_MHz": {"HSE06": 71.3, "DD-PBE0": 72.0, "r²SCAN": 73.5, "PBEsol": 65.5}, "principal_values_in_HSE06_MHz": [215, 2.41, -0.34], "axis_of_b_in_HSE06": "-0.59 0.69 -0.41"}, {"nucleus": "²⁹Si", "count": 1, "role": "the defect's own", "place_Å": "-0.27 -0.64 -0.63", "from_the_nearest_atom_with_the_most_spin_Å": 1.87, "neighbours": "5 O at 1.78 to 1.92 Å and 1 C at 1.87 Å", "spin_on_each_atom": {"HSE06": -0.002, "DD-PBE0": -0.002, "r²SCAN": -0.004, "PBEsol": 0.001}, "spin_in_its_sphere_in_HSE06": {"s": -0.005, "p": -0.007, "d": 0.002}, "isotropic_a_MHz": {"HSE06": 40.9, "DD-PBE0": 42.8, "r²SCAN": 43.2, "PBEsol": 36.4}, "axial_b_MHz": {"HSE06": 0.72, "DD-PBE0": 0.8, "r²SCAN": 0.9, "PBEsol": 0.47}, "principal_values_in_HSE06_MHz": [42.3, 40.3, 40.0], "axis_of_b_in_HSE06": "0.34 0.89 0.31"}, {"nucleus": "²⁷Al", "count": 1, "place_Å": "2.26 0.85 1.20", "from_the_nearest_atom_with_the_most_spin_Å": 2.09, "neighbours": "5 O at 1.84 to 1.98 Å and 1 C at 2.09 Å", "spin_on_each_atom": {"HSE06": 0.028, "DD-PBE0": 0.028, "r²SCAN": 0.025, "PBEsol": 0.028}, "spin_in_its_sphere_in_HSE06": {"s": 0.004, "p": 0.01, "d": 0.007}, "isotropic_a_MHz": {"HSE06": 29.7, "DD-PBE0": 30.2, "r²SCAN": 25.8, "PBEsol": 30.8}, "axial_b_MHz": {"HSE06": 6.21, "DD-PBE0": 6.29, "r²SCAN": 5.85, "PBEsol": 5.85}, "principal_values_in_HSE06_MHz": [42.1, 23.7, 23.3], "axis_of_b_in_HSE06": "0.93 0.19 0.33", "quadrupole_coupling_eQVzz/h_MHz": {"HSE06": -3.52, "DD-PBE0": -3.51, "r²SCAN": -3.45, "PBEsol": -3.64}, "η_in_HSE06": 0.68}, {"nucleus": "¹⁷O", "count": 1, "place_Å": "-1.63 2.26 0.22", "from_the_nearest_atom_with_the_most_spin_Å": 2.53, "neighbours": "4 Al at 1.86 to 2.12 Å", "spin_on_each_atom": {"HSE06": 0.054, "DD-PBE0": 0.053, "r²SCAN": 0.056, "PBEsol": 0.06}, "spin_in_its_sphere_in_HSE06": {"s": 0.003, "p": 0.042}, "isotropic_a_MHz": {"HSE06": -23.0, "DD-PBE0": -24.1, "r²SCAN": -26.4, "PBEsol": -18.8}, "core's_part_of_a_in_HSE06_MHz": 6.88, "axial_b_MHz": {"HSE06": -8.93, "DD-PBE0": -8.79, "r²SCAN": -9.29, "PBEsol": -9.42}, "principal_values_in_HSE06_MHz": [-40.8, -14.1, -14.0], "axis_of_b_in_HSE06": "0.86 -0.47 -0.17", "quadrupole_coupling_eQVzz/h_MHz": {"HSE06": 2.11, "DD-PBE0": 2.11, "r²SCAN": 2.0, "PBEsol": 1.97}, "η_in_HSE06": 0.23}, {"nucleus": "¹⁷O", "count": 1, "place_Å": "1.55 -0.46 2.49", "from_the_nearest_atom_with_the_most_spin_Å": 2.51, "neighbours": "4 Al at 1.83 to 1.99 Å", "spin_on_each_atom": {"HSE06": 0.053, "DD-PBE0": 0.051, "r²SCAN": 0.056, "PBEsol": 0.064}, "spin_in_its_sphere_in_HSE06": {"s": 0.002, "p": 0.043}, "isotropic_a_MHz": {"HSE06": -18.5, "DD-PBE0": -19.5, "r²SCAN": -21.2, "PBEsol": -14.2}, "core's_part_of_a_in_HSE06_MHz": 7.22, "axial_b_MHz": {"HSE06": -9.2, "DD-PBE0": -8.9, "r²SCAN": -9.85, "PBEsol": -10.5}, "principal_values_in_HSE06_MHz": [-36.9, -9.3, -9.26], "axis_of_b_in_HSE06": "0.30 -0.43 0.85", "quadrupole_coupling_eQVzz/h_MHz": {"HSE06": 2.51, "DD-PBE0": 2.56, "r²SCAN": 2.4, "PBEsol": 2.2}, "η_in_HSE06": 0.27}, {"nucleus": "¹⁷O", "count": 1, "place_Å": "0.64 -1.93 0.20", "from_the_nearest_atom_with_the_most_spin_Å": 2.63, "neighbours": "1 Si at 1.78 Å and 3 Al at 1.86 to 2.13 Å", "spin_on_each_atom": {"HSE06": 0.025, "DD-PBE0": 0.024, "r²SCAN": 0.027, "PBEsol": 0.031}, "spin_in_its_sphere_in_HSE06": {"s": 0.001, "p": 0.02}, "isotropic_a_MHz": {"HSE06": -10.3, "DD-PBE0": -10.7, "r²SCAN": -11.3, "PBEsol": -8.6}, "core's_part_of_a_in_HSE06_MHz": 3.3, "axial_b_MHz": {"HSE06": -4.48, "DD-PBE0": -4.35, "r²SCAN": -4.88, "PBEsol": -5.12}, "principal_values_in_HSE06_MHz": [-19.3, -5.85, -5.77], "axis_of_b_in_HSE06": "-0.11 0.94 0.32", "quadrupole_coupling_eQVzz/h_MHz": {"HSE06": 3.53, "DD-PBE0": 3.57, "r²SCAN": 3.39, "PBEsol": 3.24}, "η_in_HSE06": 0.93}, {"nucleus": "²⁷Al", "count": 1, "place_Å": "-0.10 -0.59 3.28", "from_the_nearest_atom_with_the_most_spin_Å": 2.95, "neighbours": "6 O at 1.83 to 2.01 Å", "spin_on_each_atom": {"HSE06": 0.006, "DD-PBE0": 0.006, "r²SCAN": 0.006, "PBEsol": 0.007}, "spin_in_its_sphere_in_HSE06": {"s": 0.002, "p": 0.003, "d": 0.001}, "isotropic_a_MHz": {"HSE06": 15.8, "DD-PBE0": 15.0, "r²SCAN": 16.7, "PBEsol": 19.1}, "axial_b_MHz": {"HSE06": 1.64, "DD-PBE0": 1.61, "r²SCAN": 1.66, "PBEsol": 1.76}, "principal_values_in_HSE06_MHz": [19.0, 14.5, 13.8], "axis_of_b_in_HSE06": "0.20 -0.63 0.75", "quadrupole_coupling_eQVzz/h_MHz": {"HSE06": 5.78, "DD-PBE0": 5.83, "r²SCAN": 5.5, "PBEsol": 5.55}, "η_in_HSE06": 0.54}, {"nucleus": "¹⁷O", "count": 1, "place_Å": "-0.92 0.69 -1.85", "from_the_nearest_atom_with_the_most_spin_Å": 2.75, "neighbours": "3 Al at 1.88 to 2.00 Å and 1 Si at 1.92 Å", "spin_on_each_atom": {"HSE06": 0.019, "DD-PBE0": 0.019, "r²SCAN": 0.02, "PBEsol": 0.021}, "spin_in_its_sphere_in_HSE06": {"s": 0.001, "p": 0.015}, "isotropic_a_MHz": {"HSE06": -10.7, "DD-PBE0": -11.0, "r²SCAN": -11.4, "PBEsol": -9.49}, "core's_part_of_a_in_HSE06_MHz": 2.38, "axial_b_MHz": {"HSE06": -3.45, "DD-PBE0": -3.4, "r²SCAN": -3.63, "PBEsol": -3.59}, "principal_values_in_HSE06_MHz": [-17.6, -7.29, -7.2], "axis_of_b_in_HSE06": "0.45 0.09 0.89", "quadrupole_coupling_eQVzz/h_MHz": {"HSE06": 3.1, "DD-PBE0": 3.11, "r²SCAN": 3.03, "PBEsol": 2.92}, "η_in_HSE06": 0.52}], "agreement_between_methods": {"about": "Each is against HSE06. The overlap is 1 − Σ|s − s′|/Σ(|s| + |s′|) over all atoms, and is 1 where their spins are the same. The counts and the mean are over the shells above that have a principal value of 5 MHz or more in HSE06, and the mean is of the changes' sizes, in the principal value whose axis lies nearest to that of HSE06's largest.", "DD-PBE0": {"overlap_of_the_atoms'_spins": 0.99, "shells_with_the_same_sign_of_a": "8 of 8", "same_strongest_shell": true, "mean_change_in_the_largest_principal_value_percent": 2}, "r²SCAN": {"overlap_of_the_atoms'_spins": 0.98, "shells_with_the_same_sign_of_a": "8 of 8", "same_strongest_shell": true, "mean_change_in_the_largest_principal_value_percent": 11}, "PBEsol": {"overlap_of_the_atoms'_spins": 0.95, "shells_with_the_same_sign_of_a": "8 of 8", "same_strongest_shell": true, "mean_change_in_the_largest_principal_value_percent": 8}}, "host_crystal": {"space_group": "R-3c", "primitive_cell_Å": ["-4.7596 0.0000 0.0000", "2.3798 -4.1219 0.0000", "-2.3798 1.3740 4.3321"], "supercell_matrix": [[-2, -3, -1], [0, 2, -1], [3, 0, -1]], "nearest_image_Å": 12.7}, "run_times": ["a rough start in PBEsol or PBEsol+U, an HSE06 relaxation, and the couplings in HSE06 and then in the three other methods, in VASP (190 atoms): 6,654 s on 16 vCPUs (Intel Xeon)."]}